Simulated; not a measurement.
{"formula": "AgInSe2", "space_group": "R-3m", "property": "lattice thermal conductivity", "of": {"temperature_K": 300}, "method": {"name": "the phonons' Boltzmann equation with three-phonon, four-phonon and isotope scattering but none by electrons, and wave-like tunnelling between branches, on forces from r²SCAN", "program": "The DFT code, phono3py 4.13 and FourPhonon 1.3, with our own scripts for the force constants", "known_error": "In our tests near 300 K, some in PBEsol, crystals that were too anharmonic for this method or had imaginary modes came out at 0.3 to 4 times the measured value."}, "notes": ["The crystal is taken as perfectly ordered, and any mixing of its elements on one kind of site, as in a solid solution, would usually lower the conductivity, and greatly if their masses differ widely.", "In r²SCAN the crystal has no gap, or one of under 0.1 eV. Heat that electrons carry, which is most of a good metal's, is left out, and so is their scattering of phonons. In our test, InAs, InSb and black phosphorus, whose calculated gaps are under 0.1 eV, came within 13% of their measured conductivities. Cu, TiC and θ-TaN came within 15% of the lattice's part in published calculations that have that scattering, but W was 4 times as high. Al was about 2 to 3.5 times as high as published even without it. TiN, HfN, TaC and NbC, which were checked for their high values, were 4 to 9 times as high as published lattice parts.", "The supercells' electrons are smeared by 0.2 eV, which weakens any anomaly that comes from the Fermi surface.", "Wavevectors q are in the reciprocal axes of the conventional cell.", "The remaining notes are on the crystal's structure and ground state.", "A real form can lie above another if it is made at high pressure or temperature. DFT can also misrank two forms, as r²SCAN puts rutile above anatase, and hcp Co above bcc.", "r²SCAN puts Cu's and Ag's filled d levels too high, so such a compound's gap is typically 0.6 to 1.1 eV too narrow, and can close."], "caution": "Some of these results are doubtful; see the notes after them.", "structure": {"cell": {"a": 3.964, "c": 19.891}, "sites": [["Ag", "3a", 0, 0, 0], ["In", "3b", 0, 0, 0.5], ["Se", "6c", 0, 0, 0.2464]], "relaxed_in": "r²SCAN", "starting_structure": "a calculated one from the Materials Project"}, "values": {"conductivity_W_per_m_K": null}, "ground_state": {"method": "r²SCAN", "program": "dft", "energy_above_hull_meV_per_atom": 66, "magnetic_order": "none"}, "notes_on_the_results": {"notes": ["The conductivity isn't settled, since in displacements as large as thermal motion's at 300 K the cubic forces are 31.0% of the harmonic ones, and we trust force constants of the lattice at rest only up to 30%. The fitted force constants give no imaginary phonon.", "Its phonons' widths are on average 10.2% of their frequencies, where we trust this perturbation theory only up to 8%. The solution itself came to 0.96 W/(m K), as a mean over directions. That and the figures below may be far off, and count as no values. In our tests, crystals that were too anharmonic mostly came out at 0.4 to 0.9 times their measured conductivities, but CuI at 4 times. The force constants were fitted to the forces in 108 randomly displaced supercells, without the long-range forces of Born charges, which need a gap.", "By direction, the solution came to 1.12 W/(m K) in the plane of a and b, and 0.66 along c.", "The heat capacity is 1.79 MJ/(m³ K). In displacements as large as classical thermal motion's, the cubic forces are 31% of the harmonic ones. The strongest bonds set that figure, which says little of a loosely held atom. Over all the modes, most of which carry little heat, the phonons' widths are on average 10.2% of their frequencies. Four-phonon collisions make 18% of the scattering of those that carry the heat.", "Half of the heat is carried by phonons below 63 cm⁻¹, and nine tenths below 131, in a spectrum that reaches 194. Half is carried by free paths of over 1.3 nm, in modes that hold 11% of the heat capacity. Half is carried by phonons that are faster than 1.8 km/s, and half by those that live longer than 0.92 ps. These medians follow whichever modes still carry the heat, so more scattering can raise them.", "By frequency, in steps of 20 cm⁻¹ from zero, the shares of the heat are 7, 22, 18, 11, 14, 11, 9 and 4%, with 2% above 160. By branch, counted from the lowest at each wavevector, the first 6 carry 13, 20, 17, 5, 8 and 9%, and the other 6 together 28%.", "These are the 8 modes with the largest shares of the heat on this mesh of 3,249 wavevectors, each with its number of equivalent wavevectors, its frequency, speed and lifetime, and their joint share: branch 3 at q = (1/19, 0, 0), ×6, 21 cm⁻¹, 3.9 km/s, 12 ps, 4.1%; branch 2 at q = (1/19, 0, 0), ×6, 11 cm⁻¹, 2.1 km/s, 23 ps, 2.0%; branch 3 at q = (0, 0, 1/3), ×2, 20 cm⁻¹, 3.6 km/s, 16 ps, 1.8%; branch 2 at q = (1/19, 0, 1/3), ×6, 14 cm⁻¹, 1.9 km/s, 18 ps, 1.3%; branch 2 at q = (0, 1/19, 1/3), ×6, 14 cm⁻¹, 1.8 km/s, 16 ps, 1.1%; branch 3 at q = (1/19, 1/19, 0), ×6, 35 cm⁻¹, 3.6 km/s, 4.8 ps, 1.0%; branch 3 at q = (1/19, 1/19, 1/3), ×12, 39 cm⁻¹, 3.5 km/s, 2.0 ps, 0.8%; branch 3 at q = (2/19, 0, 0), ×6, 40 cm⁻¹, 3.4 km/s, 3.5 ps, 0.7%. The modes nearest Γ also stand for the longer waves that the mesh misses, so their shares, and those of the lowest frequencies, depend on the mesh. The four-phonon rates are sampled at random, so the lifetime and share of a mode that is scattered mostly that way can be far off.", "It would be 16% higher without four-phonon scattering, the same with one isotope of each element, and the same by relaxation times, which treat every collision as resisting the flow. Tunnelling between modes gives 30% of it, or 0.29 W/(m K), which is left out of the shares of the heat above. Tunnelling isn't calculated again for any figure in grains, with one isotope or without four-phonon scattering. Our own correction for the longest sound waves, which phono3py's mesh samples poorly, gives 4% of the conductivity. In grains of 100 nm, whose walls scatter every phonon, it is 0.92 W/(m K), or 96% as much.", "At 300 K its phonons are strongly damped. Heat then also shifts their frequencies, which is left out, and can change the value by a third or more.", "A separate calculation of its harmonic spectrum, by frozen waves, found no imaginary mode at its own wavevectors.", "The remaining notes are on the crystal's structure and ground state.", "The crystal lies 66 meV per atom above another structure of this formula, a measured one (COD 1509409) in space group I-42d."]}, "run_times": {"this_property": ["Drawing of randomly displaced supercells: 1 s on 4 vCPUs (AMD EPYC).", "r²SCAN single point, 98 runs: from 11 s (20 atoms, 36 k-points) to 54 s (32 atoms, 75 k-points) on 16 vCPUs, summing to 34 min.", "r²SCAN single point, 14 runs (16 atoms): from 16 s (3×3×3 k-mesh) to 30 s (49 k-points) on 4 vCPUs (AMD EPYC), summing to 5.5 min.", "phono3py and FourPhonon, phonon Boltzmann transport with three-phonon scattering and randomly sampled four-phonon processes, after a fit of force constants to given forces (4 atoms, 3,249 three-phonon q-points): 2.6 min on 16 vCPUs (AMD EPYC).", "Together these used 10 vCPU-hours."]}}